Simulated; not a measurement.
{"formula": "Bi2S3", "space_group": "Pnma", "property": "the elastic constants, and the bulk, shear and Young's moduli", "method": {"name": "small strains, starting from the crystal as relaxed in rVV10", "program": "VASP 6.6.1", "run_in": "rVV10", "as_run": ["VASP strained the relaxed crystal, in rVV10."], "by_quantity": ["bulk modulus: rVV10, Hill's mean"], "in_general": "The cell is strained slightly along each independent direction, its atoms are relaxed, and the elastic constants are read from the stresses, in the ground state's own method and magnetic order. The moduli are Hill's means for a dense polycrystal at 0 K. They say how a perfect crystal gives at first, and nothing of when it yields or breaks. Our DFT code, VASP or ABINIT gives the forces and stresses, and our own scripts fit the constants to them. Outside our DFT code they also relax the atoms, and they correct VASP's stress for its cutoff."}, "notes": ["VASP strained the relaxed crystal, in rVV10."], "caution": "Some of these results are doubtful; see the notes after them.", "structure": {"cell": {"a": 11.423, "b": 4.06, "c": 11.224}, "sites": [["Bi", "4c", 0.0093, 0.25, 0.1737], ["Bi", "4c", 0.3376, 0.25, 0.9661], ["S", "4c", 0.0509, 0.25, 0.6299], ["S", "4c", 0.2168, 0.25, 0.3058], ["S", "4c", 0.3784, 0.25, 0.5572]], "relaxed_in": "rVV10", "starting_structure": "a measured one from the Crystallography Open Database"}, "values": {"bulk_modulus_in_GPa": 37, "shear_modulus_in_GPa": 16, "Young's_modulus_in_GPa": 43}, "notes_on_the_results": {"notes": ["Elastic constants in GPa (atoms relaxed under strains of about 1%, x along a and y in the plane of a and b): C₁₁ = 45.7, C₁₂ = 24.9, C₁₃ = 22.3, C₂₂ = 86.0, C₂₃ = 27.8, C₃₃ = 64.7, C₄₄ = 29.9, C₅₅ = 21.2, C₆₆ = 5.5.", "A polycrystal, by Hill's mean: bulk modulus 37.0 GPa, shear modulus 16.5 GPa, Young's modulus 43.0 GPa, Poisson's ratio 0.31. The crystal is so anisotropic that the mean is only a rough guide, since Reuss's and Voigt's bounds put the shear modulus between 13.5 and 19.4 GPa."]}, "run_times": {"this_calculation": ["The learned potential PET-OMat, finite-difference Hessian to precondition DFT's relaxation, 7 runs (20 atoms): 10 to 12 s each on 4 vCPUs (AMD EPYC), summing to 77 s.", "VASP, rVV10 relaxation in a fixed cell for the elastic constants, 7 runs (20 atoms, 40 k-points): from 4.6 min (2 steps) to 11 min (4 steps) on 32 vCPUs, summing to 58 min.", "Together these used 31 vCPU-hours."]}}